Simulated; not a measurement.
{"formula": "Fe6OF11", "space_group": "Amm2", "property": "refractive index and optical absorption", "method": {"name": "r²SCAN+U by independent particles, moved to HSE06's gap, without excitons, local fields, phonons or spin–orbit coupling", "program": "dft", "known_error": "We have no test on magnets, and in our tests on 54 other crystals with direct gaps over 1.2 eV, it missed the refractive index measured below the gap by 3% on average."}, "notes": ["In a magnet one shift for all transitions is crude, and those within an ion's own shell, which colour many such crystals, are missing.", "HSE06 can hold up moments and open a false gap in a compound that is really a metal, as many with one d electron or a mixed valence are.", "The onsets share the error of HSE06's gap. In our tests on 44 magnetic insulators of 3d metals, HSE06 missed the measured gap, mostly an edge of absorption, by 0.7 eV on average, and was usually too wide.", "Coordinates of k are in the reciprocal axes of the conventional cell.", "The remaining notes are on the crystal's structure and ground state.", "In our tests on five chlorides and bromides, the gap in r²SCAN with a U was up to 1.5 eV too narrow. We have tested no fluoride, whose gap may be several eV too narrow.", "r²SCAN+U can choose the wrong magnetic order, or give one to a crystal that really has none."], "caution": "Some of these results are doubtful; see the notes after them.", "structure": {"cell": {"a": 3.215, "b": 6.721, "c": 19.976}, "sites": [["Fe", "2a", 0, 0, 0], ["Fe", "2a", 0, 0, 0.3257], ["Fe", "2a", 0, 0, 0.6631], ["Fe", "2b", 0.5, 0, 0.1498], ["Fe", "2b", 0.5, 0, 0.4939], ["Fe", "2b", 0.5, 0, 0.8312], ["O", "2a", 0, 0, 0.0975], ["F", "2a", 0, 0, 0.2244], ["F", "2a", 0, 0, 0.4256], ["F", "2a", 0, 0, 0.564], ["F", "2a", 0, 0, 0.7621], ["F", "2a", 0, 0, 0.8983], ["F", "4e", 0.5, 0.2019, 0.3262], ["F", "4e", 0.5, 0.2052, 0.9939], ["F", "4e", 0.5, 0.2076, 0.6648]], "relaxed_in": "r²SCAN+U (U = 2.5 eV on Fe)", "starting_structure": "a calculated one from the Materials Project"}, "values": {"refractive_index_at_long_wavelengths": 1.66, "electronic_permittivity": 2.75, "refractive_index_at_589_nm": 1.72, "refractive_index_at_589_nm_by_polarisation": {"along a": 1.84, "along b": 1.62, "along c": 1.69}, "birefringence_at_long_wavelengths": 0.11, "birefringence_at_589_nm": 0.22, "abbe_number": null, "onset_of_direct_absorption_at_1_per_μm_eV": 2.44, "onset_above_band_gap_eV": 1.41, "onset_of_direct_absorption_at_10_per_μm_eV": 3.5, "direct_absorption_at_589_nm_per_μm": 0.04, "efficiency_of_an_ideal_solar_cell_0.5_μm_thick_by_direct_absorption_percent": 6.7}, "ground_state": {"method": "r²SCAN+U", "program": "dft", "energy_above_hull_meV_per_atom": 15, "magnetic_order": "ferrimagnetic"}, "notes_on_the_results": {"notes": ["Every transition is moved up by 0.51 eV, which makes the least direct gap 1.21 eV, as in HSE06. The band gap in HSE06 is 1.03 eV, and without phonons nothing is absorbed between the two. The calculated cell is nearly 3 copies of a smaller one, whose bands it folds together, so the least direct gap here may be an indirect gap of that smaller cell.", "The transition across r²SCAN+U's least direct gap, at the zone-boundary point k = (0.5, 0, 0) in this cell's folded zone, is forbidden or nearly so: its Kane energy 2|p|²/m is under 0.01 eV. No transition at that point up to 3.0 eV higher has a mean Kane energy of 1 eV.", "Direct absorption that is under 1 per μm, but can still matter in a thick piece, begins at the least direct gap of 1.21 eV.", "Some polarisation reaches 1 per μm at 1.71 eV, but from 1.77 to 2.42 eV none does, and only at 3.46 eV do they all. By axis, it is first reached at 2.42 eV along a, 3.46 eV along b and 1.71 eV along c. In between, the strongest absorption falls back to 0.04 per μm, at 1.86 eV.", "Up to 8 eV, the mean ε₂, smoothed by 0.1 eV, has 6 peaks, of which the lowest in energy and the most prominent are 0.51 at 2.5 eV, 0.87 at 3.6 eV, 1.0 at 6.1 eV and 1.2 at 7.1 eV.", "Light of 589 nm lies above the direct gap, so the index there is the real part of a complex one, which we haven't tested and which can change fast with the wavelength. The mean index doesn't rise from 656 nm to 486, where it is 1.70 and 1.66, so it has no Abbe number.", "Sunlight (AM1.5G) offers 46.7 mA/cm² above the band gap of 1.03 eV, of which a film 500 nm thick on a mirror, with no reflection at its front, absorbs 10.4 by direct transitions. With only the radiative loss of a perfect absorber with that gap, a film's efficiency would be 6.7%.", "A weaker band lies below the main absorption, and the onset at 1 per μm may be either's."]}, "run_times": {"this_property": ["HSE06 single point with band energies, 2 runs (18 atoms, 63 k-points, bands at 5 k-points, spin-polarised): 42 to 94 s each on 16 vCPUs.", "PBEsol+U single point, 2 runs (18 atoms, 15 k-points, spin-polarised): 13 to 21 s each on 4 vCPUs (Intel Xeon).", "PBEsol+U search for the lowest filling of the orbitals (18 atoms, 15 k-points, spin-polarised, light settings): 2.9 min on 4 vCPUs (Intel Xeon).", "r²SCAN+U single point with independent-particle optics (18 atoms, 168 k-points, 84-point k-mesh for the optics, 170 bands, k·p interpolation between the k-points, spin-polarised): 94 s on 16 vCPUs (Intel Xeon).", "r²SCAN+U single point with independent-particle optics (18 atoms, 168 k-points, 1 k-point for the optics, 53 empty bands, spin-polarised): 1.7 min on 16 vCPUs (Intel Xeon).", "Together these used 1.7 vCPU-hours."]}}